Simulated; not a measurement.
{"formula": "LaAg(CO3)2", "space_group": "C2/c", "property": "band gap under pressure", "method": {"name": "r²SCAN, from cells of slightly less and more volume with the shape and atoms relaxed, at 0 K", "program": "dft", "known_error": "In our tests of r²SCAN on nine mostly stiff crystals without moments, the gap's dE/d ln V was on average 1.0 eV from the measured one and its dE/dP 7 meV per GPa, though a soft crystal's error per GPa can be many times that."}, "notes": ["The remaining notes are on the crystal's structure and ground state.", "r²SCAN puts Cu's and Ag's filled d levels too high, so such a compound's gap is typically 0.8 to 1.5 eV too narrow, and can close."], "caution": "Some of these results are doubtful; see the notes after them.", "structure": {"cell": {"a": 10.209, "b": 8.422, "c": 7.611, "beta": 122.92}, "sites": [["Ag", "4e", 0, 0.0685, 0.25], ["La", "4e", 0, 0.5995, 0.25], ["C", "8f", 0.2433, 0.3719, 0.2931], ["O", "8f", 0.1013, 0.3781, 0.1309], ["O", "8f", 0.151, 0.1992, 0.7146], ["O", "8f", 0.2312, 0.0546, 0.5424]], "relaxed_in": "r²SCAN", "starting_structure": "a calculated one from the Alexandria database"}, "values": {"gap_slope_with_pressure_meV_per_GPa": 9.9, "gap_slope_with_log_volume_eV": -0.36, "least_direct_gap_slope_with_log_volume_eV": -0.09, "hydrostatic_bulk_modulus_GPa": 36.4}, "ground_state": {"method": "r²SCAN", "program": "dft", "energy_above_hull_meV_per_atom": 34, "band_gap_eV": 3.67, "magnetic_order": "none"}, "notes_on_the_results": {"notes": ["With 2% less and more volume (steps of 0.02 in ln V), and the shape and atoms relaxed, the pressure changes by +0.74 and −0.72 GPa, which is a bulk modulus of 36.4 GPa. Each 1% of volume changes a by −0.33%, b by 1.07% and c by 0.20%, and the angles too.", "The r²SCAN gap changes by +9 meV when squeezed and by −6 meV when stretched, so dE/d ln V is −0.36 eV and dE/dP is 9.9 meV per GPa.", "The least direct gap changes by +4 meV when squeezed and by 0 meV when stretched, so its dE/d ln V is −0.09 eV and its dE/dP is 2.5 meV per GPa. The two sides differ, so that slope is rough.", "In this method a strain lowers the structure's energy, so it is mechanically unstable, and these results are for it with its symmetry kept.", "A slope of under 1 eV in the volume is within the method's error, so even its sign is unsure."]}, "run_times": {"this_property": ["r²SCAN relaxation in a fixed cell, 7 runs (20 atoms, 144 k-points): from 16 s (5 steps) to 34 s (7 steps) on 16 vCPUs (AMD EPYC), summing to 2.9 min.", "r²SCAN single point with band energies, 3 runs (20 atoms, 36 k-points, bands at 59 k-points): 9 to 10 s each on 16 vCPUs (AMD EPYC), summing to 28 s.", "Together these used 54 vCPU-minutes."]}}